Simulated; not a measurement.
{"formula": "HfTiZn2In", "space_group": "Amm2", "property": "plasma frequency and Fermi velocity", "method": {"name": "r²SCAN", "program": "The DFT code and BoltzTraP2 26.3.1", "known_error": "In our tests on 28 metals, its plasma frequencies missed the measured ones by 13% in the median and were mostly too high, most of all in the magnets Fe and FeSn, at 1.7 and 2.6 times the measured."}, "notes": ["BoltzTraP2 interpolated the bands from 946 irreducible k-points. The sums over the Fermi surface are at 300 K, without spin–orbit coupling. The plasma frequency is Drude's, unscreened. All electrons are taken to have one mean free path λ, which isn't calculated. Correlations that make electrons heavier are left out."], "structure": {"cell": {"a": 3.079, "b": 4.237, "c": 13.39}, "sites": [["Hf", "2a", 0, 0, 0], ["Ti", "2a", 0, 0, 0.2414], ["Zn", "2b", 0.5, 0, 0.4143], ["Zn", "2b", 0.5, 0, 0.8206], ["In", "2b", 0.5, 0, 0.6233]], "relaxed_in": "r²SCAN", "starting_structure": "a calculated one from the Open Quantum Materials Database"}, "values": {"plasma_frequency_eV": 3.32, "rms_fermi_velocity_1e5_m_per_s": 3.98, "resistivity_times_mean_free_path_1e-16_ohm_m2": 18.3, "lowest_plasma_frequency_eV": 2.89, "highest_plasma_frequency_eV": 3.89, "resistivity_times_mean_free_path_along_best_axis_1e-16_ohm_m2": 13.8, "resistivity_times_mean_free_path_along_worst_axis_1e-16_ohm_m2": 23.0}, "ground_state": {"method": "r²SCAN", "program": "dft", "energy_above_hull_meV_per_atom": 33, "magnetic_order": "none"}, "notes_on_the_results": {"notes": ["The plasma frequency is 3.89 eV along a, 3.11 along b and 2.89 along c, with a root mean square of 3.32. On their own k-mesh, these sums have 0.46 states per eV and atom at the Fermi level.", "The resistivity times λ is 13.8 × 10⁻¹⁶ Ω m² along a, 20.7 along b and 23.0 along c, with a harmonic mean of 18.3."]}, "run_times": {"this_property": ["r²SCAN single point with band energies, 4 runs (5 atoms, 486 k-points): from 24 s (bands at 156 k-points) to 39 s (bands at 320 k-points) on 4 vCPUs (Intel Xeon), summing to 2.3 min.", "r²SCAN single point with band energies (5 atoms, 486 k-points, bands at 946 k-points): 19 s on 16 vCPUs (Intel Xeon).", "BoltzTraP2, band interpolation and Boltzmann transport, 3 runs (5 atoms, 5 bands): from 4 s (156 irreducible k-points) to 8 s (946 irreducible k-points) on 4 vCPUs (AMD EPYC), summing to 17 s.", "Together these used 15 vCPU-minutes."]}}